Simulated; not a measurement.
{"formula": "C16H12Cd3N2O16", "space_group": "P-1", "property": "effective masses", "method": {"name": "r²SCAN+rVV10 without spin–orbit coupling or phonons, as the bare bands' conductivity masses, averaged over each edge's carriers at 300 K", "program": "The DFT code and BoltzTraP2 26.3.1"}, "notes": ["A carrier's mass is the harmonic mean over directions.", "The distance to the next band is the least at one k-point, among the states within 0.1 eV of the edge.", "Values are capped at 50 mₑ. A heavier mass is only rough, and the interpolation's noise can make it far too light.", "Coordinates of k are in the reciprocal axes of the conventional cell.", "The remaining notes are on the crystal's structure and ground state.", "The gap in r²SCAN+rVV10 is typically 20 to 30% too narrow, by our tests."], "caution": "Some of these results are doubtful; see the notes after them.", "values": {"electron_mass_mₑ": 4.9, "electron_masses_by_direction_mₑ": {"along a": 2.0, "at 7° from [01−1]": 14, "at 23° from [011]": 21}, "electron_density_of_states_mass_mₑ": 4.9, "effective_density_of_conduction_states_at_300_K_per_cm3": 2.7e+20, "conduction_bottom_at": "zone-boundary point k = (0, 0.5, 0)", "distance_to_the_next_conduction_band_eV": 0.32, "hole_mass_mₑ": 5.3, "hole_masses_by_direction_mₑ": {"at 14° from the normal to the bc plane": 2.9, "at 8° from b": 4.9, "normal to the ab plane": "over 50"}, "hole_density_of_states_mass_mₑ": 5.8, "effective_density_of_valence_states_at_300_K_per_cm3": 3.5e+20, "valence_top_at": "zone-boundary point k = (0.5, 0, −0.5)", "distance_to_the_next_valence_band_eV": 0.04}, "structure": {"cell": {"a": 6.479, "b": 8.337, "c": 9.962, "alpha": 109.06, "beta": 98.72, "gamma": 98.85}, "sites": [["N", "2i", 0.3089, 0.1359, 0.5488], ["H", "2i", 0.0382, 0.3517, 0.1115], ["H", "2i", 0.1256, 0.7819, 0.6235], ["H", "2i", 0.2086, 0.7204, 0.9355], ["H", "2i", 0.2081, 0.8275, 0.2161], ["H", "2i", 0.4618, 0.2405, 0.1229], ["H", "2i", 0.5265, 0.6584, 0.984], ["Cd", "1a", 0, 0, 0], ["Cd", "2i", 0.428, 0.4363, 0.6734], ["C", "2i", 0.0845, 0.5884, 0.3354], ["C", "2i", 0.1583, 0.7814, 0.4109], ["C", "2i", 0.1711, 0.8588, 0.5591], ["C", "2i", 0.2178, 0.8844, 0.3321], ["C", "2i", 0.2508, 0.037, 0.6243], ["C", "2i", 0.2765, 0.1287, 0.7857], ["C", "2i", 0.2892, 0.0626, 0.4056], ["C", "2i", 0.3554, 0.1822, 0.3275], ["O", "2i", 0.0737, 0.7383, 0.9666], ["O", "2i", 0.0859, 0.4873, 0.6478], ["O", "2i", 0.2041, 0.515, 0.2565], ["O", "2i", 0.224, 0.0345, 0.8557], ["O", "2i", 0.3087, 0.1199, 0.1906], ["O", "2i", 0.3508, 0.2905, 0.8369], ["O", "2i", 0.4482, 0.6629, 0.8927], ["O", "2i", 0.4584, 0.3336, 0.4052]], "relaxed_in": "r²SCAN+rVV10", "starting_structure": "a measured one from the Crystallography Open Database"}, "ground_state": {"method": "r²SCAN+rVV10", "program": "dft", "energy_above_hull_meV_per_atom": 140, "magnetic_order": "none"}, "notes_on_the_results": {"notes": ["Holes, whose edge lies at the zone-boundary point k = (0.5, 0, −0.5): 2.87 mₑ at 14° from the normal to the bc plane, 4.89 at 8° from b and 84 normal to the ab plane, with a harmonic mean of 5.31. Their density-of-states mass, with all bands and valleys, is 5.84 mₑ. At the edge's own wavevector, the next band lies 0.13 eV lower. Among the states within 0.1 eV of the edge, that vertical distance falls to about 0.04 eV.", "HSE06 puts the valence top at zone-boundary point k = (0, 0.5, 0), so the holes' masses may differ from these."], "on_the_method": {"known_error": "We have no test on bands as narrow as its electrons' and holes', whose masses depend strongly on the functional, and whose real carriers often hop as small polarons."}}, "run_times": {"this_property": ["r²SCAN+rVV10 single point with band energies, 4 runs (49 atoms, 24 k-points): from 23 s (bands at 62 k-points) to 65 s (bands at 320 k-points) on 16 vCPUs (AMD EPYC), summing to 3.0 min.", "BoltzTraP2, band interpolation and Boltzmann transport (49 atoms, 9 bands, 321 irreducible k-points): 4 s on 4 vCPUs (Intel Xeon).", "Together these used 47 vCPU-minutes."]}}